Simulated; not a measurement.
{"formula": "PbB4O7", "space_group": "Pmn2_1", "property": "relaxed structure and ground state", "method": {"name": "PBEsol", "program": "dft", "in_general": "The crystal is relaxed with density functional theory in a plane-wave PAW code, using PBEsol, a GGA functional, with spin. DFT starts from a learned potential's guess (PET-MAD or PET-OMat) where that lies near the starting structure, and from the starting structure too where the guess goes far. A few collinear magnetic orders are tried wherever a moment survives, and the relaxation keeps the starting symmetry unless such an order lowers it. All this is at 0 K, for perfectly ordered crystals, without zero-point energy, spin–orbit coupling, a Hubbard U or long-range dispersion forces.", "caveats": ["Spin–orbit coupling, which is left out, may narrow this gap. In our tests on 186 insulators with lead, pooled over methods from PBE and r²SCAN to hybrids and G₀W₀, it took 0.3 eV off the gap in the median, and up to 1.4."]}, "structure": {"cell": {"a": 10.848, "b": 4.454, "c": 4.243}, "sites": [["Pb", "2a", 0, 0.1965, 0], ["B", "4b", 0.122, 0.6746, 0.4951], ["B", "4b", 0.2486, 0.8239, 0.9695], ["O", "2a", 0, 0.7658, 0.3867], ["O", "4b", 0.1361, 0.7307, 0.8289], ["O", "4b", 0.1439, 0.3599, 0.4221], ["O", "4b", 0.2198, 0.871, 0.3242]], "relaxed_in": "PBEsol", "starting_structure": "a measured one from the Crystallography Open Database", "before_relaxation": {"space_group": "Pmn2_1", "cell": {"a": 10.86, "b": 4.463, "c": 4.251}, "sites": [["Pb", "2a", 0, 0.1984, 0], ["B", "4b", 0.1224, 0.675, 0.4932], ["B", "4b", 0.2479, 0.82, 0.9652], ["O", "2a", 0, 0.765, 0.3842], ["O", "4b", 0.1361, 0.73, 0.8252], ["O", "4b", 0.1448, 0.362, 0.4182], ["O", "4b", 0.2195, 0.872, 0.3182]]}}, "values": {"volume_Å3_per_atom": 8.54, "density_g_per_cm3": 5.87, "formation_energy_eV_per_atom": -2.336, "band_gap_eV": 4.16, "least_direct_gap_eV": 4.83, "magnetic_order": "none"}, "measured": ["Measured at 293 K: a = 10.860 Å, b = 4.463 Å and c = 4.251 Å (Corker and Glazer, Acta Crystallographica B, 1996; COD 2101476). The relaxed volume is 0.5% smaller. In the measured cell, the relaxed fractional coordinates put every atom within 0.02 Å of its measured place."], "notes_on_the_results": {"notes": ["Relaxed PbB₄O₇: space group Pmn2_1, 24 atoms in the primitive cell, 8.54 Å³ per atom, 5.87 g/cm³", "Neighbours: Pb has 10 O at 2.48 to 3.02 Å [4 more O at 3.11 to 3.14 Å]. B1 and B2 have 4 O at 1.42 to 1.56 Å. O1 has 2 B at 1.46 Å (130° apart) and 1 Pb at 2.52 Å. O2 has 2 B at 1.42 and 1.45 Å (124° apart) and 2 Pb at 2.65 and 2.89 Å. O3 has 2 B at 1.44 and 1.45 Å (131° apart) and 2 Pb at 2.48 and 3.00 Å. O4 has 3 B (1 at 1.53, 1 at 1.55 and 1 at 1.56 Å). The shortest Pb–B distance is 3.17 Å.", "Formation energy: −2.336 eV per atom, from fcc Pb (space group Fm-3m), α-rhombohedral B (space group R-3m) and O₂ molecules.", "Magnetism: no moments survive from a start with parallel spins.", "Band gap (PBEsol): 4.16 eV, indirect, from the zone-boundary point k = (0, 0.5, 0) to Γ. The least direct gap is 4.83 eV, at Γ. Spin–orbit coupling, which is left out, may narrow this gap. In our tests on 186 insulators with lead, pooled over methods from PBE and r²SCAN to hybrids and G₀W₀, it took 0.3 eV off the gap in the median, and up to 1.4. Here k is in the reciprocal axes of the conventional cell."]}, "run_times": {"this_calculation": ["PBEsol single point, 2 runs (24 atoms): 20 s (196 k-points) and 47 s (60 k-points, spin-polarised) on 4 vCPUs.", "PBEsol relaxation (24 atoms, 60 k-points, 6 steps): 34 s on 4 vCPUs (AMD EPYC).", "PBEsol single point with band energies (24 atoms, 60 k-points, bands at 87 k-points): 13 s on 16 vCPUs (AMD EPYC).", "PBEsol single point with band energies (24 atoms, 60 k-points, bands at 25 k-points): 23 s on 4 vCPUs (AMD EPYC).", "Together these used 12 vCPU-minutes."]}}